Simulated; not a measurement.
{"formula": "CaAuIn6", "space_group": "P4/mmm", "property": "relaxed structure and formation energy", "method": {"name": "r²SCAN", "program": "dft", "known_error": "On alloys and other crystals with few anions or none in our tests, it missed measured formation enthalpies by 0.05 eV per atom and volumes by 1.5% on average. Its competing phases and elements may have used any of our builds. Put on one zero, their energies agreed within 0.13 meV per atom in nine of ten, but about one magnetic run in fifty ended in another state."}, "notes": ["A learned potential took the relaxation's first steps, and DFT finished it. No distortion of lower symmetry was looked for, except any that an order of spins or orbitals brings, so the crystal may be unstable against one.", "The values with spin–orbit coupling rest on a further run, with no atom moved. All the others leave it out.", "The hull is built from a list of measured and predicted phases of these elements, in the same method. Most of those were relaxed by a learned potential and then loosely by DFT, which in a few left the potential's cell as it was.", "In our tests the cohesive energies of 22 transition metals missed by 0.4 eV per atom on average, and a compound carries its elements' errors in proportion.", "The states at the Fermi level are averaged over about 0.1 eV.", "A label such as In1 counts that element's sites, in the structure's order.", "The formation energy is relative to fcc Ca, fcc Au and tetragonal In.", "Our list of phases has no other structure of this formula, so none was compared."], "structure": {"cell": {"a": 4.706, "c": 9.501}, "sites": [["Ca", "1a", 0, 0, 0], ["Au", "1b", 0, 0, 0.5], ["In", "2h", 0.5, 0.5, 0.1447], ["In", "4i", 0, 0.5, 0.33]], "relaxed_in": "r²SCAN", "before_relaxation": {"source": "a calculated one from the Alexandria database", "space_group": "P4/mmm", "cell": {"a": 4.74, "c": 9.703}, "sites": [["Ca", "1a", 0, 0, 0], ["Au", "1b", 0, 0, 0.5], ["In", "2h", 0.5, 0.5, 0.1427], ["In", "4i", 0, 0.5, 0.3293]]}}, "values": {"formation_energy_eV_per_atom": -0.288, "energy_above_hull_meV_per_atom": 52, "cohesive_energy_eV_per_atom": 2.78, "band_gap_eV": 0.0, "states_at_fermi_level_per_eV_per_atom": 0.29, "unenhanced_sommerfeld_coefficient_mJ_per_K2_per_mol_of_atoms": 0.68, "density_g_per_cm3": 7.31, "volume_Å3_per_atom": 26.3, "magnetic_order": "none", "formation_energy_with_spin_orbit_eV_per_atom": -0.297, "band_gap_with_spin_orbit_eV": 0.0, "states_at_fermi_level_with_spin_orbit_per_eV_per_atom": 0.28, "dimensions_of_bonding": 3, "is_polar": false, "nearest_neighbours_Å": {"In–In": 2.75, "Au–In": 2.85, "Ca–In": 3.6}, "neighbours": {"Ca": "16 In (8 at 3.60 and 8 at 3.92 Å)", "Au": "8 In at 2.85 Å [cube]", "In1": "5 In (1 at 2.75 and 4 at 2.94 Å) and 4 Ca at 3.60 Å", "In2": "2 Au at 2.85 Å, 7 In (2 at 2.94, 1 at 3.23 and 4 at 3.33 Å) and 2 Ca at 3.92 Å"}, "lowest_mixture_of_other_formulas": [{"formula": "AuIn2", "space_group": "Fm-3m", "share_of_atoms": 0.375, "formation_energy_eV_per_atom": -0.312, "structure_is_from": "the Materials Project"}, {"formula": "CaIn2", "space_group": "P6_3/mmc", "share_of_atoms": 0.375, "formation_energy_eV_per_atom": -0.594, "structure_is_from": "the Materials Project"}, {"formula": "In", "share_of_atoms": 0.25}], "energy_above_that_mixture_meV_per_atom": 52}, "notes_on_the_results": {"notes": ["No moments survive from a start with parallel spins."]}, "run_times": {"relaxation_and_ground_state": ["The learned potential PET-MAD, first guess at the structure, which DFT may not use (8 atoms): 13 s on 4 vCPUs (Intel Xeon).", "r²SCAN single point, 4 runs (8 atoms): from 7 s (144 k-points, light settings) to 11 s (144 k-points, spin-polarised, light settings) on 4 vCPUs, summing to 34 s.", "r²SCAN relaxation (8 atoms, 192 k-points, 3 steps): 8 s on 4 vCPUs (AMD EPYC).", "r²SCAN relaxation (8 atoms, 432 k-points, 7 steps): 18 s on 16 vCPUs (AMD EPYC).", "r²SCAN single point with band energies (8 atoms, 196 k-points, bands at 121 k-points): 7 s on 16 vCPUs (Intel Xeon).", "r²SCAN single point with density of states (8 atoms, 108 k-points, 864-point k-mesh for the density of states): 20 s on 4 vCPUs (Intel Xeon).", "r²SCAN+SOC single point with density of states (8 atoms, 108 k-points, 864-point k-mesh for the density of states): 22 s on 16 vCPUs (AMD EPYC).", "Together these used 18 vCPU-minutes."]}}